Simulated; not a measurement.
{"series": "XPS lines: one dangling bond's passivants (at H155, a dangling bond on Ga, backed by three N) in a stack of SiO₂ on the polar faces of GaN, by the passivant", "what_changes": "the passivant. The atom with the hole differs too, as each member says", "about": "These values are gathered from the members' own records, and the series may have further members that aren't given here. A pair of members is compared in the methods that have both. The methods disagree on it if two put it in opposite orders, each by more than any stated margin, and it's otherwise too close to tell if one is within that margin. Signs are counted likewise. A percentage is null where the mean size is within the margin. Agreement between methods doesn't show that they're right.", "quantities": [{"quantity": "the change that the defect makes in an atom's Ga 2p binding energy, in eV, with the defect in charge +2", "methods_and_checks": ["XPS binding energies by ΔSCF in VASP 6.6.1, with plane waves to 420 eV and PAW potentials, in the screened hybrid HSE06, the meta-GGA r²SCAN and the GGA PBEsol, each self-consistent. A binding energy is the total energy with one core electron taken from one atom, less the ground state's, with the atoms held. The valence electrons relax about the hole. The hole is spherical and has no spin, and the other core electrons are frozen, so there are no multiplets, spin–orbit splittings, satellites or widths. The structures were relaxed beforehand in our DFT code's HSE06. The runs have the one k-point (¼, ¼, ¼). The electron leaves the cell, and the hole's periodic images are removed by this study's own solution of Komsa and Pasquarello's model, with the layers' calculated optical permittivities. That leaves a lone hole at its nearest interface, with the thick layer on each side going on for ever, and with any layer of under 8.5 Å between them as it is. No layer has free carriers. The defect has the lowest form that a search found near its site, from starts that were built by rule or proposed by learned potentials. It's named as it was built, and its bonds show what it became. Only a few of the added and near atoms have a hole. Most near ones were picked for a bond to an added atom or for the largest change of their potential in our DFT code, so they aren't typical. Each charge has the spin that a search for lower electronic states found in our DFT code, and keeps it with the hole. Of the charges that stayed at the defect, those given are up to three that HSE06 has lowest as the Fermi level crosses the gap of GaN, with the one at its top, and the neutral one of a bare O vacancy. None under −4 was tried, and those over +4 only for some impurities and added protons. The defect's own images are removed by that model too, with static permittivities, and its cell is lined up with the clean stack at the far atoms. Each binding energy is calculated as a difference from the same line in a gas. A shift uses no measured value. The valence edge of GaN is its bulk's, at the layer's middle in the clean stack, in each functional's own bands, and a crystal's includes spin–orbit coupling. Its distance from this cell's last filled level is our DFT code's, with r²SCAN's for PBEsol. A measurement from the Fermi level is higher by that level's height over the edge. Against measurements, this study's HSE06 values (r²SCAN's at metals) were off on average by 0.32 eV (28.4%) in 55 shifts of atoms at interfaces or defects (with the right sign in 50 of the 51 of 0.3 eV or more), 0.33 eV (12.1%) in 16 shifts between layers (with the right sign in 16 of the 16 of 0.3 eV or more) and 0.42 eV (42% of a typical shift of 1 eV) in 38 lines counted from another element's or from a metal's Fermi level. Our marks are 25% with nine right signs in ten for each of the first two groups, and 0.5 eV for the third. By those, the first misses. Without GeO₂'s values, whose miss led us to change Ge's PAW file, the first group was 0.29 eV (26.6%) off, and the first misses. 49 more measured values have no calculated one. A measured peak's assignment to a bonding is itself often inferred, and some were measured on another shell, as Ga's and Ge's 3d. Of the shifts in the first two groups, Ga's 6 were 0.39 eV (55%) off, too small. As a test of the frozen core, HSE06's shifts between gas molecules were set against all-electron ΔSCF in PySCF: Ga 2p was, on average over 2 shifts, 0.08 eV (5%) too large. Each value is one atom's, in one small model, and atoms of one bonding differ by a few tenths of an eV in a glass. The core is frozen but for the hole."], "members": [{"member": "a dangling bond on Ga, backed by three N, with Cl (built at H155), 0.1 Å into the amorphous SiO₂ from interface 1: Ga141, 1.3 Å from the defect's centre, with bonds to three N", "note": "With the defect in charge +2, the defect has rebonded, and left the site at which it was built; the passivant has left the defect's own atoms, and bonds to O154.", "HSE06": 2.4, "r²SCAN": 2.24, "PBEsol": 2.12}, {"member": "a dangling bond on Ga, backed by three N, with H, 1.1 Å into the amorphous SiO₂ from interface 1: Ga141, 2.3 Å from the defect's centre, with bonds to three N", "note": "With the defect in charge +2, the defect has rebonded, and left the site at which it was built; the passivant has left the defect's own atoms, and bonds to O219; the stack's own bond Ga141–H155 has broken.", "HSE06": 2.28, "r²SCAN": 2.13, "PBEsol": 2.03}], "agreement": {"margin": 0.1, "all methods": {"on_each_member's_sign": {"agree": 2, "disagree": 0}, "on_each_pair's_order": {"agree": 0, "disagree": 0, "too_close_to_tell": 1}}, "r²SCAN against HSE06": {"on_each_member's_sign": {"agree": 2, "disagree": 0}, "on_each_pair's_order": {"agree": 1, "disagree": 0}, "mean_difference": -0.155, "mean_absolute_difference_as_percent_of_the_mean_size": 6.6, "mean_absolute_difference_in_changes_between_members_as_percent_of_their_mean_size": 8.3}, "PBEsol against HSE06": {"on_each_member's_sign": {"agree": 2, "disagree": 0}, "on_each_pair's_order": {"agree": 0, "disagree": 0, "too_close_to_tell": 1}, "mean_difference": -0.265, "mean_absolute_difference_as_percent_of_the_mean_size": 11.3, "mean_absolute_difference_in_changes_between_members_as_percent_of_their_mean_size": 25.0}}}, {"quantity": "the change that the defect makes in an atom's Ga 2p binding energy, in eV, with the defect in charge 0", "methods_and_checks": ["XPS binding energies by ΔSCF in VASP 6.6.1, with plane waves to 420 eV and PAW potentials, in the screened hybrid HSE06, the meta-GGA r²SCAN and the GGA PBEsol, each self-consistent. A binding energy is the total energy with one core electron taken from one atom, less the ground state's, with the atoms held. The valence electrons relax about the hole. The hole is spherical and has no spin, and the other core electrons are frozen, so there are no multiplets, spin–orbit splittings, satellites or widths. The structures were relaxed beforehand in our DFT code's HSE06. The runs have the one k-point (¼, ¼, ¼). The electron leaves the cell, and the hole's periodic images are removed by this study's own solution of Komsa and Pasquarello's model, with the layers' calculated optical permittivities. That leaves a lone hole at its nearest interface, with the thick layer on each side going on for ever, and with any layer of under 8.5 Å between them as it is. No layer has free carriers. The defect has the lowest form that a search found near its site, from starts that were built by rule or proposed by learned potentials. It's named as it was built, and its bonds show what it became. Only a few of the added and near atoms have a hole. Most near ones were picked for a bond to an added atom or for the largest change of their potential in our DFT code, so they aren't typical. Each charge has the spin that a search for lower electronic states found in our DFT code, and keeps it with the hole. Of the charges that stayed at the defect, those given are up to three that HSE06 has lowest as the Fermi level crosses the gap of GaN, with the one at its top, and the neutral one of a bare O vacancy. None under −4 was tried, and those over +4 only for some impurities and added protons. The defect's own images are removed by that model too, with static permittivities, and its cell is lined up with the clean stack at the far atoms. Each binding energy is calculated as a difference from the same line in a gas. A shift uses no measured value. The valence edge of GaN is its bulk's, at the layer's middle in the clean stack, in each functional's own bands, and a crystal's includes spin–orbit coupling. Its distance from this cell's last filled level is our DFT code's, with r²SCAN's for PBEsol. A measurement from the Fermi level is higher by that level's height over the edge. Against measurements, this study's HSE06 values (r²SCAN's at metals) were off on average by 0.32 eV (28.4%) in 55 shifts of atoms at interfaces or defects (with the right sign in 50 of the 51 of 0.3 eV or more), 0.33 eV (12.1%) in 16 shifts between layers (with the right sign in 16 of the 16 of 0.3 eV or more) and 0.42 eV (42% of a typical shift of 1 eV) in 38 lines counted from another element's or from a metal's Fermi level. Our marks are 25% with nine right signs in ten for each of the first two groups, and 0.5 eV for the third. By those, the first misses. Without GeO₂'s values, whose miss led us to change Ge's PAW file, the first group was 0.29 eV (26.6%) off, and the first misses. 49 more measured values have no calculated one. A measured peak's assignment to a bonding is itself often inferred, and some were measured on another shell, as Ga's and Ge's 3d. Of the shifts in the first two groups, Ga's 6 were 0.39 eV (55%) off, too small. As a test of the frozen core, HSE06's shifts between gas molecules were set against all-electron ΔSCF in PySCF: Ga 2p was, on average over 2 shifts, 0.08 eV (5%) too large. Each value is one atom's, in one small model, and atoms of one bonding differ by a few tenths of an eV in a glass. The core is frozen but for the hole."], "members": [{"member": "a dangling bond on Ga, backed by three N, with Cl (built at H155), 0.1 Å into the amorphous SiO₂ from interface 1: Ga141, bonded to the added Cl, with bonds to three N and one Cl", "HSE06": 1.29, "r²SCAN": 1.19, "PBEsol": 1.13}, {"member": "a dangling bond on Ga, backed by three N, with F (built at H155), at interface 1: Ga141, bonded to the added F, with bonds to three N and one F", "HSE06": 0.34, "r²SCAN": 0.28, "PBEsol": 0.27}, {"member": "a dangling bond on Ga, backed by three N, with OH (built at H155), 0.4 Å into the amorphous SiO₂ from interface 1: Ga141, bonded to the added O, with bonds to three N and one O", "HSE06": 1.11, "r²SCAN": 1.02, "PBEsol": 0.98}], "agreement": {"margin": 0.1, "all methods": {"on_each_member's_sign": {"agree": 3, "disagree": 0}, "on_each_pair's_order": {"agree": 3, "disagree": 0}}, "r²SCAN against HSE06": {"on_each_member's_sign": {"agree": 3, "disagree": 0}, "on_each_pair's_order": {"agree": 3, "disagree": 0}, "mean_difference": -0.0833, "mean_absolute_difference_as_percent_of_the_mean_size": 9.1, "mean_absolute_difference_in_changes_between_members_as_percent_of_their_mean_size": 4.2}, "PBEsol against HSE06": {"on_each_member's_sign": {"agree": 3, "disagree": 0}, "on_each_pair's_order": {"agree": 3, "disagree": 0}, "mean_difference": -0.12, "mean_absolute_difference_as_percent_of_the_mean_size": 13.1, "mean_absolute_difference_in_changes_between_members_as_percent_of_their_mean_size": 9.5}}}, {"quantity": "the change that the defect makes in an atom's O 1s binding energy, in eV, with the defect in charge 0", "methods_and_checks": ["XPS binding energies by ΔSCF in VASP 6.6.1, with plane waves to 420 eV and PAW potentials, in the screened hybrid HSE06, the meta-GGA r²SCAN and the GGA PBEsol, each self-consistent. A binding energy is the total energy with one core electron taken from one atom, less the ground state's, with the atoms held. The valence electrons relax about the hole. The hole is spherical and has no spin, and the other core electrons are frozen, so there are no multiplets, spin–orbit splittings, satellites or widths. The structures were relaxed beforehand in our DFT code's HSE06. The runs have the one k-point (¼, ¼, ¼). The electron leaves the cell, and the hole's periodic images are removed by this study's own solution of Komsa and Pasquarello's model, with the layers' calculated optical permittivities. That leaves a lone hole at its nearest interface, with the thick layer on each side going on for ever, and with any layer of under 8.5 Å between them as it is. No layer has free carriers. The defect has the lowest form that a search found near its site, from starts that were built by rule or proposed by learned potentials. It's named as it was built, and its bonds show what it became. Only a few of the added and near atoms have a hole. Most near ones were picked for a bond to an added atom or for the largest change of their potential in our DFT code, so they aren't typical. Each charge has the spin that a search for lower electronic states found in our DFT code, and keeps it with the hole. Of the charges that stayed at the defect, those given are up to three that HSE06 has lowest as the Fermi level crosses the gap of GaN, with the one at its top, and the neutral one of a bare O vacancy. None under −4 was tried, and those over +4 only for some impurities and added protons. The defect's own images are removed by that model too, with static permittivities, and its cell is lined up with the clean stack at the far atoms. Each binding energy is calculated as a difference from the same line in a gas, and put on an absolute scale by the measured O 1s at 539.9 eV in H₂O (as given in Huang, J. Chem. Theory Comput., 20, 7990, 2024). A shift uses no measured value. The valence edge of GaN is its bulk's, at the layer's middle in the clean stack, in each functional's own bands, and a crystal's includes spin–orbit coupling. Its distance from this cell's last filled level is our DFT code's, with r²SCAN's for PBEsol. A measurement from the Fermi level is higher by that level's height over the edge. Against measurements, this study's HSE06 values (r²SCAN's at metals) were off on average by 0.32 eV (28.4%) in 55 shifts of atoms at interfaces or defects (with the right sign in 50 of the 51 of 0.3 eV or more), 0.33 eV (12.1%) in 16 shifts between layers (with the right sign in 16 of the 16 of 0.3 eV or more) and 0.42 eV (42% of a typical shift of 1 eV) in 38 lines counted from another element's or from a metal's Fermi level. Our marks are 25% with nine right signs in ten for each of the first two groups, and 0.5 eV for the third. By those, the first misses. Without GeO₂'s values, whose miss led us to change Ge's PAW file, the first group was 0.29 eV (26.6%) off, and the first misses. 49 more measured values have no calculated one. A measured peak's assignment to a bonding is itself often inferred, and some were measured on another shell, as Ga's and Ge's 3d. Of the shifts in the first two groups, O's 12 were 0.50 eV (32.1%) off. As a test of the frozen core, HSE06's shifts between gas molecules were set against all-electron ΔSCF in PySCF: O 1s was, on average over 15 shifts, 0.02 eV (1%) off. Each value is one atom's, in one small model, and atoms of one bonding differ by a few tenths of an eV in a glass. The core is frozen but for the hole."], "members": [{"member": "a dangling bond on Ga, backed by three N, with Cl (built at H155), 0.1 Å into the amorphous SiO₂ from interface 1: O154, 3.0 Å from the defect's centre, with bonds to one Ga and one Si", "HSE06": -0.04, "r²SCAN": -0.05, "PBEsol": -0.04}, {"member": "a dangling bond on Ga, backed by three N, with F (built at H155), at interface 1: O219, 3.1 Å from the defect's centre, with bonds to two Si", "HSE06": -0.15, "r²SCAN": -0.15, "PBEsol": -0.15}, {"member": "a dangling bond on Ga, backed by three N, with OH (built at H155), 0.4 Å into the amorphous SiO₂ from interface 1: O152, 2.5 Å from the defect's centre, with bonds to one Ga and one Si", "HSE06": -0.55, "r²SCAN": -0.53, "PBEsol": -0.54}], "agreement": {"margin": 0.1, "all methods": {"on_each_member's_sign": {"agree": 2, "disagree": 0, "too_close_to_tell": 1}, "on_each_pair's_order": {"agree": 2, "disagree": 0, "too_close_to_tell": 1}}, "r²SCAN against HSE06": {"on_each_member's_sign": {"agree": 2, "disagree": 0, "too_close_to_tell": 1}, "on_each_pair's_order": {"agree": 2, "disagree": 0, "too_close_to_tell": 1}, "mean_difference": 0.00333, "mean_absolute_difference_as_percent_of_the_mean_size": 4.1, "mean_absolute_difference_in_changes_between_members_as_percent_of_their_mean_size": 5.9}, "PBEsol against HSE06": {"on_each_member's_sign": {"agree": 2, "disagree": 0, "too_close_to_tell": 1}, "on_each_pair's_order": {"agree": 3, "disagree": 0}, "mean_difference": 0.00333, "mean_absolute_difference_as_percent_of_the_mean_size": 1.4, "mean_absolute_difference_in_changes_between_members_as_percent_of_their_mean_size": 2.0}}}, {"quantity": "the change that the defect makes in an atom's N 1s binding energy, in eV, with the defect in charge 0", "methods_and_checks": ["XPS binding energies by ΔSCF in VASP 6.6.1, with plane waves to 420 eV and PAW potentials, in the screened hybrid HSE06, the meta-GGA r²SCAN and the GGA PBEsol, each self-consistent. A binding energy is the total energy with one core electron taken from one atom, less the ground state's, with the atoms held. The valence electrons relax about the hole. The hole is spherical and has no spin, and the other core electrons are frozen, so there are no multiplets, spin–orbit splittings, satellites or widths. The structures were relaxed beforehand in our DFT code's HSE06. The runs have the one k-point (¼, ¼, ¼). The electron leaves the cell, and the hole's periodic images are removed by this study's own solution of Komsa and Pasquarello's model, with the layers' calculated optical permittivities. That leaves a lone hole at its nearest interface, with the thick layer on each side going on for ever, and with any layer of under 8.5 Å between them as it is. No layer has free carriers. The defect has the lowest form that a search found near its site, from starts that were built by rule or proposed by learned potentials. It's named as it was built, and its bonds show what it became. Only a few of the added and near atoms have a hole. Most near ones were picked for a bond to an added atom or for the largest change of their potential in our DFT code, so they aren't typical. Each charge has the spin that a search for lower electronic states found in our DFT code, and keeps it with the hole. Of the charges that stayed at the defect, those given are up to three that HSE06 has lowest as the Fermi level crosses the gap of GaN, with the one at its top, and the neutral one of a bare O vacancy. None under −4 was tried, and those over +4 only for some impurities and added protons. The defect's own images are removed by that model too, with static permittivities, and its cell is lined up with the clean stack at the far atoms. Each binding energy is calculated as a difference from the same line in a gas, and put on an absolute scale by the measured N 1s at 405.56 eV in NH₃ (as given in Huang, J. Chem. Theory Comput., 20, 7990, 2024). A shift uses no measured value. The valence edge of GaN is its bulk's, at the layer's middle in the clean stack, in each functional's own bands, and a crystal's includes spin–orbit coupling. Its distance from this cell's last filled level is our DFT code's, with r²SCAN's for PBEsol. A measurement from the Fermi level is higher by that level's height over the edge. Against measurements, this study's HSE06 values (r²SCAN's at metals) were off on average by 0.32 eV (28.4%) in 55 shifts of atoms at interfaces or defects (with the right sign in 50 of the 51 of 0.3 eV or more), 0.33 eV (12.1%) in 16 shifts between layers (with the right sign in 16 of the 16 of 0.3 eV or more) and 0.42 eV (42% of a typical shift of 1 eV) in 38 lines counted from another element's or from a metal's Fermi level. Our marks are 25% with nine right signs in ten for each of the first two groups, and 0.5 eV for the third. By those, the first misses. Without GeO₂'s values, whose miss led us to change Ge's PAW file, the first group was 0.29 eV (26.6%) off, and the first misses. 49 more measured values have no calculated one. A measured peak's assignment to a bonding is itself often inferred, and some were measured on another shell, as Ga's and Ge's 3d. As a test of the frozen core, HSE06's shifts between gas molecules were set against all-electron ΔSCF in PySCF: N 1s was, on average over 5 shifts, 0.07 eV (2%) off. Each value is one atom's, in one small model, and atoms of one bonding differ by a few tenths of an eV in a glass. The core is frozen but for the hole."], "members": [{"member": "a dangling bond on Ga, backed by three N, with Ge in place of the Ga (built at H155 and Ga141), 0.4 Å into the GaN from interface 1: N123, bonded to the added Ge, with bonds to three Ga and one Ge", "HSE06": -0.07, "r²SCAN": -0.05, "PBEsol": -0.06}, {"member": "a dangling bond on Ga, backed by three N, with Ge in place of the Ga (built at H155 and Ga141), 0.4 Å into the GaN from interface 1: N125, bonded to the added Ge, with bonds to three Ga and one Ge", "HSE06": -0.06, "r²SCAN": -0.05, "PBEsol": -0.05}, {"member": "a dangling bond on Ga, backed by three N, with Si in place of the Ga (built at H155 and Ga141), 0.6 Å into the GaN from interface 1: N123, bonded to the added Si, with bonds to three Ga and one Si", "HSE06": 0.12, "r²SCAN": 0.14, "PBEsol": 0.14}, {"member": "a dangling bond on Ga, backed by three N, with Si in place of the Ga (built at H155 and Ga141), 0.6 Å into the GaN from interface 1: N125, bonded to the added Si, with bonds to three Ga and one Si", "HSE06": 0.1, "r²SCAN": 0.13, "PBEsol": 0.13}], "agreement": {"margin": 0.1, "all methods": {"on_each_member's_sign": {"agree": 1, "disagree": 0, "too_close_to_tell": 3}, "on_each_pair's_order": {"agree": 4, "disagree": 0, "too_close_to_tell": 2}}, "r²SCAN against HSE06": {"on_each_member's_sign": {"agree": 1, "disagree": 0, "too_close_to_tell": 3}, "on_each_pair's_order": {"agree": 4, "disagree": 0, "too_close_to_tell": 2}, "mean_difference": 0.02, "mean_absolute_difference_as_percent_of_the_mean_size": null, "mean_absolute_difference_in_changes_between_members_as_percent_of_their_mean_size": 8.2}, "PBEsol against HSE06": {"on_each_member's_sign": {"agree": 1, "disagree": 0, "too_close_to_tell": 3}, "on_each_pair's_order": {"agree": 4, "disagree": 0, "too_close_to_tell": 2}, "mean_difference": 0.0175, "mean_absolute_difference_as_percent_of_the_mean_size": null, "mean_absolute_difference_in_changes_between_members_as_percent_of_their_mean_size": 9.6}}}, {"quantity": "the change that the defect makes in an atom's N 1s binding energy, in eV, with the defect in charge +1", "methods_and_checks": ["XPS binding energies by ΔSCF in VASP 6.6.1, with plane waves to 420 eV and PAW potentials, in the screened hybrid HSE06, the meta-GGA r²SCAN and the GGA PBEsol, each self-consistent. A binding energy is the total energy with one core electron taken from one atom, less the ground state's, with the atoms held. The valence electrons relax about the hole. The hole is spherical and has no spin, and the other core electrons are frozen, so there are no multiplets, spin–orbit splittings, satellites or widths. The structures were relaxed beforehand in our DFT code's HSE06. The runs have the one k-point (¼, ¼, ¼). The electron leaves the cell, and the hole's periodic images are removed by this study's own solution of Komsa and Pasquarello's model, with the layers' calculated optical permittivities. That leaves a lone hole at its nearest interface, with the thick layer on each side going on for ever, and with any layer of under 8.5 Å between them as it is. No layer has free carriers. The defect has the lowest form that a search found near its site, from starts that were built by rule or proposed by learned potentials. It's named as it was built, and its bonds show what it became. Only a few of the added and near atoms have a hole. Most near ones were picked for a bond to an added atom or for the largest change of their potential in our DFT code, so they aren't typical. Each charge has the spin that a search for lower electronic states found in our DFT code, and keeps it with the hole. Of the charges that stayed at the defect, those given are up to three that HSE06 has lowest as the Fermi level crosses the gap of GaN, with the one at its top, and the neutral one of a bare O vacancy. None under −4 was tried, and those over +4 only for some impurities and added protons. The defect's own images are removed by that model too, with static permittivities, and its cell is lined up with the clean stack at the far atoms. Each binding energy is calculated as a difference from the same line in a gas, and put on an absolute scale by the measured N 1s at 405.56 eV in NH₃ (as given in Huang, J. Chem. Theory Comput., 20, 7990, 2024). A shift uses no measured value. The valence edge of GaN is its bulk's, at the layer's middle in the clean stack, in each functional's own bands, and a crystal's includes spin–orbit coupling. Its distance from this cell's last filled level is our DFT code's, with r²SCAN's for PBEsol. A measurement from the Fermi level is higher by that level's height over the edge. Against measurements, this study's HSE06 values (r²SCAN's at metals) were off on average by 0.32 eV (28.4%) in 55 shifts of atoms at interfaces or defects (with the right sign in 50 of the 51 of 0.3 eV or more), 0.33 eV (12.1%) in 16 shifts between layers (with the right sign in 16 of the 16 of 0.3 eV or more) and 0.42 eV (42% of a typical shift of 1 eV) in 38 lines counted from another element's or from a metal's Fermi level. Our marks are 25% with nine right signs in ten for each of the first two groups, and 0.5 eV for the third. By those, the first misses. Without GeO₂'s values, whose miss led us to change Ge's PAW file, the first group was 0.29 eV (26.6%) off, and the first misses. 49 more measured values have no calculated one. A measured peak's assignment to a bonding is itself often inferred, and some were measured on another shell, as Ga's and Ge's 3d. As a test of the frozen core, HSE06's shifts between gas molecules were set against all-electron ΔSCF in PySCF: N 1s was, on average over 5 shifts, 0.07 eV (2%) off. Each value is one atom's, in one small model, and atoms of one bonding differ by a few tenths of an eV in a glass. The core is frozen but for the hole."], "members": [{"member": "a dangling bond on Ga, backed by three N, with Ge in place of the Ga (built at H155 and Ga141), 0.7 Å into the GaN from interface 1: N123, bonded to the added Ge, with bonds to three Ga and one Ge", "HSE06": 1.08, "r²SCAN": 1.03, "PBEsol": 0.94}, {"member": "a dangling bond on Ga, backed by three N, with Ge in place of the Ga (built at H155 and Ga141), 0.7 Å into the GaN from interface 1: N125, bonded to the added Ge, with bonds to three Ga and one Ge", "HSE06": 1.03, "r²SCAN": 0.98, "PBEsol": 0.89}, {"member": "a dangling bond on Ga, backed by three N, with Si in place of the Ga (built at H155 and Ga141), 0.9 Å into the GaN from interface 1: N123, bonded to the added Si, with bonds to three Ga and one Si", "HSE06": 1.16, "r²SCAN": 1.12, "PBEsol": 1.06}, {"member": "a dangling bond on Ga, backed by three N, with Si in place of the Ga (built at H155 and Ga141), 0.9 Å into the GaN from interface 1: N125, bonded to the added Si, with bonds to three Ga and one Si", "HSE06": 1.04, "r²SCAN": 1.02, "PBEsol": 0.95}], "agreement": {"margin": 0.1, "all methods": {"on_each_member's_sign": {"agree": 4, "disagree": 0}, "on_each_pair's_order": {"agree": 1, "disagree": 0, "too_close_to_tell": 5}}, "r²SCAN against HSE06": {"on_each_member's_sign": {"agree": 4, "disagree": 0}, "on_each_pair's_order": {"agree": 1, "disagree": 0, "too_close_to_tell": 5}, "mean_difference": -0.04, "mean_absolute_difference_as_percent_of_the_mean_size": 3.7, "mean_absolute_difference_in_changes_between_members_as_percent_of_their_mean_size": null}, "PBEsol against HSE06": {"on_each_member's_sign": {"agree": 4, "disagree": 0}, "on_each_pair's_order": {"agree": 2, "disagree": 0, "too_close_to_tell": 4}, "mean_difference": -0.118, "mean_absolute_difference_as_percent_of_the_mean_size": 10.9, "mean_absolute_difference_in_changes_between_members_as_percent_of_their_mean_size": null}}}, {"quantity": "the change that the defect makes in an atom's N 1s binding energy, in eV, with the defect in charge +2", "methods_and_checks": ["XPS binding energies by ΔSCF in VASP 6.6.1, with plane waves to 420 eV and PAW potentials, in the screened hybrid HSE06, the meta-GGA r²SCAN and the GGA PBEsol, each self-consistent. A binding energy is the total energy with one core electron taken from one atom, less the ground state's, with the atoms held. The valence electrons relax about the hole. The hole is spherical and has no spin, and the other core electrons are frozen, so there are no multiplets, spin–orbit splittings, satellites or widths. The structures were relaxed beforehand in our DFT code's HSE06. The runs have the one k-point (¼, ¼, ¼). The electron leaves the cell, and the hole's periodic images are removed by this study's own solution of Komsa and Pasquarello's model, with the layers' calculated optical permittivities. That leaves a lone hole at its nearest interface, with the thick layer on each side going on for ever, and with any layer of under 8.5 Å between them as it is. No layer has free carriers. The defect has the lowest form that a search found near its site, from starts that were built by rule or proposed by learned potentials. It's named as it was built, and its bonds show what it became. Only a few of the added and near atoms have a hole. Most near ones were picked for a bond to an added atom or for the largest change of their potential in our DFT code, so they aren't typical. Each charge has the spin that a search for lower electronic states found in our DFT code, and keeps it with the hole. Of the charges that stayed at the defect, those given are up to three that HSE06 has lowest as the Fermi level crosses the gap of GaN, with the one at its top, and the neutral one of a bare O vacancy. None under −4 was tried, and those over +4 only for some impurities and added protons. The defect's own images are removed by that model too, with static permittivities, and its cell is lined up with the clean stack at the far atoms. Each binding energy is calculated as a difference from the same line in a gas, and put on an absolute scale by the measured N 1s at 405.56 eV in NH₃ (as given in Huang, J. Chem. Theory Comput., 20, 7990, 2024). A shift uses no measured value. The valence edge of GaN is its bulk's, at the layer's middle in the clean stack, in each functional's own bands, and a crystal's includes spin–orbit coupling. Its distance from this cell's last filled level is our DFT code's, with r²SCAN's for PBEsol. A measurement from the Fermi level is higher by that level's height over the edge. Against measurements, this study's HSE06 values (r²SCAN's at metals) were off on average by 0.32 eV (28.4%) in 55 shifts of atoms at interfaces or defects (with the right sign in 50 of the 51 of 0.3 eV or more), 0.33 eV (12.1%) in 16 shifts between layers (with the right sign in 16 of the 16 of 0.3 eV or more) and 0.42 eV (42% of a typical shift of 1 eV) in 38 lines counted from another element's or from a metal's Fermi level. Our marks are 25% with nine right signs in ten for each of the first two groups, and 0.5 eV for the third. By those, the first misses. Without GeO₂'s values, whose miss led us to change Ge's PAW file, the first group was 0.29 eV (26.6%) off, and the first misses. 49 more measured values have no calculated one. A measured peak's assignment to a bonding is itself often inferred, and some were measured on another shell, as Ga's and Ge's 3d. As a test of the frozen core, HSE06's shifts between gas molecules were set against all-electron ΔSCF in PySCF: N 1s was, on average over 5 shifts, 0.07 eV (2%) off. Each value is one atom's, in one small model, and atoms of one bonding differ by a few tenths of an eV in a glass. The core is frozen but for the hole."], "members": [{"member": "a dangling bond on Ga, backed by three N, with Ge in place of the Ga (built at H155 and Ga141), 1.2 Å into the GaN from interface 1: N123, bonded to the added Ge, with bonds to three Ga and one Ge", "HSE06": 2.16, "r²SCAN": 2.06, "PBEsol": 1.91}, {"member": "a dangling bond on Ga, backed by three N, with Ge in place of the Ga (built at H155 and Ga141), 1.2 Å into the GaN from interface 1: N125, bonded to the added Ge, with bonds to three Ga and one Ge", "HSE06": 2.06, "r²SCAN": 1.97, "PBEsol": 1.85}, {"member": "a dangling bond on Ga, backed by three N, with Si in place of the Ga (built at H155 and Ga141), 1.3 Å into the GaN from interface 1: N123, bonded to the added Si, with bonds to three Ga and one Si", "HSE06": 2.07, "r²SCAN": 2.0, "PBEsol": 1.86}, {"member": "a dangling bond on Ga, backed by three N, with Si in place of the Ga (built at H155 and Ga141), 1.3 Å into the GaN from interface 1: N125, bonded to the added Si, with bonds to three Ga and one Si", "HSE06": 1.9, "r²SCAN": 1.85, "PBEsol": 1.7}], "agreement": {"margin": 0.1, "all methods": {"on_each_member's_sign": {"agree": 4, "disagree": 0}, "on_each_pair's_order": {"agree": 3, "disagree": 0, "too_close_to_tell": 3}}, "r²SCAN against HSE06": {"on_each_member's_sign": {"agree": 4, "disagree": 0}, "on_each_pair's_order": {"agree": 3, "disagree": 0, "too_close_to_tell": 3}, "mean_difference": -0.0775, "mean_absolute_difference_as_percent_of_the_mean_size": 3.8, "mean_absolute_difference_in_changes_between_members_as_percent_of_their_mean_size": 21.5}, "PBEsol against HSE06": {"on_each_member's_sign": {"agree": 4, "disagree": 0}, "on_each_pair's_order": {"agree": 3, "disagree": 0, "too_close_to_tell": 3}, "mean_difference": -0.217, "mean_absolute_difference_as_percent_of_the_mean_size": 10.6, "mean_absolute_difference_in_changes_between_members_as_percent_of_their_mean_size": 19.0}}}]}